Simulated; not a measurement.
{"property": "binding energies and charge levels of a defect pair", "host": "bixbyite In₂O₃", "formula": "In2O3", "space_group": "Ia-3", "defect": "Hf on a site of In next to an interstitial F", "symbol": "Hf_In–F_i", "method": "The defects' values and the gaps are calculated by DFT, and not measured. The main ones are the hybrid HSE06's, with PBE0's and r²SCAN's beside them where those were obtained. The program is the DFT code, a plane-wave PAW code, at 420 eV, with one mean-value k-point in each supercell. In every functional the cell is held at r²SCAN's lattice, and the host's sites and the distances between them are r²SCAN's. At each charge r²SCAN relaxed many starts in the small cell (sites, bonds made or broken, spins and random moves), and the best of those in the main cell. HSE06 then relaxed the best few at the charges that might be stable, with further starts where a carrier might settle on one atom. PBE0, whose gap is wider, relaxed HSE06's lowest states again. Charged cells have Kumagai and Oba's correction (Phys. Rev. B 89, 195205), by our own code, with the static permittivity. Band edges are the perfect crystal's in the same functional, a hybrid's from a coarse mesh plus r²SCAN's change to a fine one, and they aren't shifted to the measured gap. As a check of the size, r²SCAN's lowest structures were relaxed again in the large cell. There is no spin–orbit coupling, dispersion term or vibrational energy. Each run's spin is collinear and fixed. Open shells with no net spin were tried only on dangling bonds in a covalent crystal, or where some moments had turned over by themselves. Holes on separate anions were mostly tried only with parallel spins, so their net spin is undecided.", "known_error": "Against 60 measured levels of pairs, most of them in Si and none a deep one in an oxide, this method's HSE06 missed by 0.09 eV on average and by at most 0.42, so close levels or spins may be in the wrong order, and 14 of the 60 came out metastable or at or beyond a band's edge. Against 18 measured binding energies HSE06 missed by 0.21 eV on average and by at most 0.74, nearly always binding too strongly. Other functionals' values weren't checked against measurements. Levels in wide-gap oxides and nitrides are probably less sure, since they move with the share of exact exchange. The large cell moved about 95% of r²SCAN's levels and bindings by 0.09 eV or less, though it tends to move a layered host's further. Searching 61 defects again, with three times the random moves, found a lower state in HSE06 for 5 of them, by 0.2 to 0.5 eV, and at 7 of 183 stable charges.", "definitions": "The two parts are nearest neighbours of their kinds of site, and an interstitial lies beside its partner or on an atom beside it. A binding energy is the separate parts' energy less the pair's, so it's positive where they attract. At a fixed charge the parts share it in the cheapest way that their counted states allow, which may leave a hole (h⁺) or an electron (e⁻) to the crystal. At a given Fermi level each has its own stable charge, and electrons come and go at that level. A neutral defect is the lowest of its neutral state and its charged ones with their carriers given to the crystal, at the band's edge or self-trapped. Each charge has the lowest sites, shape and spin that were found for it, so a level may join states on unlike sites. Levels are thermodynamic. Stable charges, structures and unlabelled values are HSE06's. A level at or just beyond an edge is of a localised state, and may lie inside the real gap, above all where HSE06's is too narrow. Another functional's values are for the same charges, from its own valence band, and may lie outside its own gap. They're left out where no such state was obtained in it, or its lowest isn't counted. A state isn't counted if a carrier has over 30% of its weight spread on the far half of the atoms, so shallow, hydrogen-like levels are missing, and such a donor or acceptor shows as charged across the gap. Nor is one in which the host breaks down at an extreme charge, by joining its anions with more holes than the parts bring or by further atoms leaving their sites, though most that have a milder charge's shape do count, as do most pairs with v_O at +2. Such states weren't searched in full. A state's energy is its cell's less the perfect cell's, with its electrons exchanged at the valence band's top and no reservoir for its atoms. Its nearest atoms are in Å from its middle. An atom's moment is the spin in its share of the cell, which can be a neighbour's dangling bond's. A small v is a vacancy.", "notes_with_values_in_HSE06_unless_they_name_another_method": ["Some of these results are doubtful; see the notes after them."], "band_gap_eV": {"HSE06": 2.6, "PBE0": 3.3, "r2SCAN": 1.66}, "binding_energies": {"at_fixed_charge": [{"reaction": "Hf_In(+1) + F_i(0) → Hf_In–F_i(+1)", "binding_eV": {"HSE06": 0.48, "PBE0": 0.48, "r2SCAN": 0.49, "r2SCAN_in_the_large_cell": 0.5}}, {"reaction": "Hf_In(+1) + F_i(-1) → Hf_In–F_i(0)", "binding_eV": {"HSE06": 0.76, "PBE0": 0.76, "r2SCAN": 0.73, "r2SCAN_in_the_large_cell": 0.73}}], "by_fermi_level_in_HSE06": [{"fermi_level": "the host's own trapped hole's", "reaction": "Hf_In(+1) + F_i(+1) + e⁻ → Hf_In–F_i(+1)", "doubt": "Undecided, since in HSE06 it would move by +1.1 eV with the rearranged states that aren't counted.", "binding_eV": {"HSE06": 0.35}}, {"fermi_level": "mid-gap", "reaction": "Hf_In(+1) + F_i(-1) → Hf_In–F_i(0)", "binding_eV": {"HSE06": 0.76}}, {"fermi_level": "the conduction band's bottom", "reaction": "Hf_In(+1) + F_i(-1) → Hf_In–F_i(0)", "binding_eV": {"HSE06": 0.76}}], "between_neutral_defects_in_HSE06": {"binding_eV": {"HSE06": 2.38}, "with_their_carriers_in_the_crystal": ["Hf_In(+1)"]}}, "stable_charges_in_HSE06": [1, 0], "charge_transition_levels": [{"transition": "(+1/0)", "above_valence_band_eV": {"HSE06": 0.71, "PBE0": 1.09, "r2SCAN": 0.06, "r2SCAN_in_the_large_cell": 0.07}, "below_conduction_band_in_HSE06_eV": 1.89}], "parts_alone": {"Hf_In": {"stable_charges_in_HSE06": [1], "charge_transition_levels": []}, "F_i": {"stable_charges_in_HSE06": [1, 0, -1], "charge_transition_levels": [{"transition": "(+1/0)", "above_valence_band_eV": {"HSE06": 0.24, "PBE0": 0.61}, "below_conduction_band_in_HSE06_eV": 2.36}, {"transition": "(0/-1)", "above_valence_band_eV": {"HSE06": 0.99, "PBE0": 1.37, "r2SCAN": 0.29, "r2SCAN_in_the_large_cell": 0.3}, "below_conduction_band_in_HSE06_eV": 1.61}]}}, "states": [{"method": "HSE06", "charge": 1, "stable_for_fermi_levels_eV": [0.0, 0.71], "net_spin_μB": 1, "structure": "One F lies between the sites, with 1 Hf at 2.08 Å, 2 In at 2.17 to 2.70 Å and 6 O at 2.23 to 2.80 Å. One Hf lies on a 6-fold site of In, with 1 F at 2.08 Å and 6 O at 2.08 to 2.18 Å. Those two atoms are 2.08 Å apart. Of the host's other atoms, these have drawn apart: In–O from 2.21 to 3.26 Å. Its largest moments, in μB, are 0.83 on O.", "energy_eV": {"HSE06": -10933.88}, "of_which_Kumagai_Oba_correction_eV": 0.264, "nearest_atoms": ["F -0.78 -0.11 0.68", "Hf 0.78 0.11 -0.68", "O 1.74 -0.87 0.88", "O 2.17 -0.97 -1.82", "O 0.46 1.74 0.65", "O -0.50 -1.39 -1.46", "O 2.08 1.69 -1.37", "In -1.94 0.44 2.42", "O -0.63 1.35 -1.78", "O -3.05 -1.02 1.38", "In -2.11 -2.29 -0.23", "O -0.69 -1.00 3.32", "O -2.85 1.77 0.92"], "next_state_found": {"method": "HSE06", "higher_by_eV": {"HSE06": 0.24}, "net_spin_μB": 1, "structure": "One F lies between the sites, with 2 In at 2.21 to 2.22 Å, 1 Hf at 2.28 Å and 6 O at 2.38 to 2.87 Å. One Hf lies on a 6-fold site of In, with 6 O at 2.06 to 2.21 Å and 1 F at 2.28 Å. Those two atoms are 2.28 Å apart. Of the host's other atoms, these have drawn apart: In–O from 2.21 to 3.03 Å. Its largest moments, in μB, are 0.88 on O."}}, {"method": "HSE06", "charge": 0, "stable_for_fermi_levels_eV": [0.71, 2.6], "net_spin_μB": 0, "structure": "One F lies between the sites, with 1 Hf at 2.11 Å, 3 In at 2.21 to 2.75 Å and 6 O at 2.36 to 2.71 Å. One Hf lies on a 6-fold site of In, with 6 O at 2.06 to 2.20 Å and 1 F at 2.11 Å. Those two atoms are 2.11 Å apart.", "energy_eV": {"HSE06": -10933.169}, "of_which_Kumagai_Oba_correction_eV": 0, "nearest_atoms": ["F -0.74 -0.39 0.63", "Hf 0.74 0.39 -0.63", "O 0.14 1.82 0.73", "O 1.82 -0.61 0.85", "O -0.59 1.58 -1.87", "O -0.46 -1.15 -1.59", "O 2.20 -0.71 -1.84", "O 2.11 1.94 -1.39", "In -1.75 0.74 2.24", "In -2.04 -2.03 -0.28", "O -3.04 -0.74 1.36", "O -0.62 -0.75 3.26", "O -0.52 -3.08 0.79", "In 0.79 -2.06 2.21"], "next_state_found": {"method": "HSE06", "higher_by_eV": {"HSE06": 0.23}, "net_spin_μB": 0, "structure": "One Hf lies on a 6-fold site of In, with 1 F at 2.11 Å and 6 O at 2.15 to 2.16 Å. One F lies between the sites, with 1 Hf at 2.11 Å, 3 In at 2.33 to 2.34 Å and 6 O at 2.42 to 2.49 Å. Those two atoms are 2.11 Å apart."}}], "search": {"charges_tried": [-2, -1, 0, 1, 2], "r2SCAN_relaxations_in_the_small_cell": 296, "r2SCAN_relaxations_in_the_main_cell": 18, "HSE06_relaxations": 16}, "host_crystal": {"lattice": "relaxed in r²SCAN", "primitive_cell_Å": ["5.0785 5.0785 5.0785", "5.0785 -5.0785 -5.0785", "-5.0785 5.0785 -5.0785"], "atoms_Å": ["In 0.0000 0.0000 0.0000", "In 0.0000 5.0785 0.0000", "In 0.0000 0.0000 -5.0785", "In 5.0785 0.0000 0.0000", "In -2.1945 5.0785 -2.5393", "In 7.2731 0.0000 -2.5393", "In 2.1945 0.0000 -2.5393", "In 2.8840 5.0785 -2.5393", "In 2.5393 2.8840 0.0000", "In 2.5393 2.1945 -5.0785", "In 7.6178 2.1945 0.0000", "In -2.5393 2.8840 -5.0785", "In 0.0000 2.5393 -7.2731", "In 5.0785 2.5393 2.1945", "In 5.0785 2.5393 -2.8840", "In 0.0000 2.5393 -2.1945", "O 0.9685 1.4232 -3.7361", "O 4.1100 3.6553 -1.3424", "O -0.9685 3.6553 -3.7361", "O 6.0471 1.4232 -1.3424", "O 0.9685 8.7339 -1.3424", "O 4.1100 -3.6553 -3.7361", "O -0.9685 6.5017 -1.3424", "O 6.0471 -1.4232 -3.7361", "O 1.3424 6.0471 -3.6553", "O 3.7361 -0.9685 -1.4232", "O 1.3424 4.1100 -1.4232", "O 3.7361 0.9685 -3.6553", "O 3.7361 6.0471 3.6553", "O 1.3424 -0.9685 -8.7339", "O 3.7361 4.1100 1.4232", "O 1.3424 0.9685 -6.5017", "O 1.4232 6.4210 0.9685", "O 3.6553 -1.3424 -6.0471", "O 3.6553 6.4210 -0.9685", "O 1.4232 -1.3424 -4.1100", "O 3.6553 3.7361 -4.1100", "O 1.4232 1.3424 -0.9685", "O 1.4232 3.7361 -6.0471", "O 3.6553 1.3424 0.9685"], "static_permittivity_in_r2SCAN_xx_yy_zz": [10.5, 10.5, 10.5], "supercells": {"small": {"atoms": 80, "nearest_image_Å": 10.2}, "main": {"atoms": 160, "nearest_image_Å": 14.4, "matrix": [[-1, 1, 0], [-1, -1, -2], [-1, -2, -1]], "k_point": [-0.02, 0.52, -0.25]}, "large": {"atoms": 320, "nearest_image_Å": 17.6}}}, "notes_on_the_results": {"notes_with_values_in_HSE06_unless_they_name_another_method": ["In r²SCAN, at some Fermi levels, the atoms of Hf_In–F_i are lower as another defect of charge +2, which isn't counted. There: One O lies between the sites, with 1 O at 1.48 Å, 1 Hf at 2.09 Å and 1 In at 2.15 Å. One Hf lies on a 6-fold site of In, with 6 O at 2.06 to 2.15 Å and 1 F at 2.18 Å. One F lies on a 4-fold site of O, with 1 Hf at 2.18 Å, 3 In at 2.29 to 2.49 Å and 6 O at 2.68 to 2.81 Å. Of the host's other atoms, these have drawn apart: O–In from 2.21 to 2.97 Å.", "Hf_In–F_i(+2) has a state in which atoms of the host have joined or left their sites to take the further holes, which isn't counted. It would lie under the less positive charges for a Fermi level below 0.95 eV.", "F_i(+1) is metastable: in r²SCAN the same atoms are 1.06 eV lower as another defect, which isn't counted and wasn't itself searched. There: One O lies between the sites, with 1 O at 1.49 Å and 2 In at 2.11 to 2.16 Å. One F lies on a 4-fold site of O, with 4 In at 2.28 to 2.37 Å and 6 O at 2.54 to 2.93 Å. Those two atoms are 2.54 Å apart. Of the host's other atoms, these have drawn apart: O–In from 2.21 to 2.96 Å.", "In r²SCAN, at some Fermi levels, the atoms of F_i are lower as another defect of charge +1, which isn't counted. There: One O lies between the sites, with 1 O at 1.49 Å and 2 In at 2.11 to 2.16 Å. One F lies on a 4-fold site of O, with 4 In at 2.28 to 2.37 Å and 6 O at 2.54 to 2.93 Å. Those two atoms are 2.54 Å apart. Of the host's other atoms, these have drawn apart: O–In from 2.21 to 2.96 Å.", "In HSE06 the host traps a hole by itself, 0.11 eV from the band's edge, so a further one that a defect holds no more than 0.05 eV deeper isn't counted."]}, "run_times": ["search of many r²SCAN relaxations, four at a time, in the small cell, 9 runs (80 to 81 atoms): 310 to 3,127 s each on 16 vCPUs (AMD EPYC).", "r²SCAN relaxation, in the main cell, 19 runs: 64 to 443 s each on 8 vCPUs (AMD EPYC, Intel Xeon).", "HSE06 band edges, in the primitive cell (40 atoms): 15 s on 32 vCPUs (AMD EPYC).", "r²SCAN band edges, in the primitive cell, 2 runs (40 atoms): 7 to 12 s each on 32 vCPUs (AMD EPYC).", "HSE06 relaxation, in the main cell, 17 runs: 6 to 34 s each on one H100.", "r²SCAN relaxation, in the large cell: 54 s on 32 vCPUs (AMD EPYC).", "r²SCAN relaxation, in the large cell, 2 runs: 7 to 12 s each on one H100.", "PBE0 relaxation, in the main cell, 4 runs: 7 to 12 s each on one H100.", "PBE0 band edges, in the primitive cell (40 atoms): 12 s on 32 vCPUs (AMD EPYC)."]}